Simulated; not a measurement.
{"formula": "GdCl2F", "space_group": "C2/c", "property": "band gap", "method": {"name": "HSE06, without phonons or spin–orbit coupling", "program": "dft", "known_error": "In our tests on 19 halides to which it gave over 6 eV, HSE06 was 2 eV narrower than the measured gap on average."}, "notes": ["Whether the gap is direct is judged in the zone of the magnetic cell, which is twice as large as the crystal's primitive cell and folds its bands.", "HSE06 with spin–orbit coupling isn't set up here for magnets.", "The remaining notes are on the crystal's structure and ground state.", "r²SCAN can choose the wrong magnetic order, or give one to a crystal that really has none."], "caution": "The crystal's structure or ground state is in some doubt; see the notes after the results.", "structure": {"cell": {"a": 8.954, "b": 5.867, "c": 6.897, "beta": 109.81}, "sites": [["Gd", "4e", 0, 0.2333, 0.25], ["Cl", "8f", 0.1898, 0.4728, 0.6062], ["F", "4a", 0, 0, 0]], "relaxed_in": "r²SCAN", "starting_structure": "a guess, made by putting other elements into another crystal's structure, and relaxing or resizing it with learned potentials"}, "values": {"band_gap_eV": 6.28, "gap_type": "direct", "least_direct_gap_eV": 6.28, "band_gap_with_spin_orbit_eV": null}, "ground_state": {"method": "r²SCAN", "program": "dft", "energy_above_hull_meV_per_atom": 0, "band_gap_eV": 3.92, "magnetic_order": "antiferromagnetic", "kind_of_order_is_decided_in_this_method": false}, "notes_on_the_results": {"notes": ["The remaining notes are on the crystal's structure and ground state.", "The magnetic order is undecided, since the lowest states are too close to rank with confidence.", "The gap depends on the order: in r²SCAN and on the same k-points, another state, with a net moment of 7.0 μB per formula unit, has a gap that is 0.06 eV narrower."]}, "run_times": {"this_property": ["HSE06 single point with band energies (16 atoms, 16 k-points, bands at 8 k-points, spin-polarised): 48 s on 16 vCPUs (Intel Xeon)."]}}